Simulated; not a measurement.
{"step": "CH3CH2CH2* → CH3CHCH2* + H*", "face": "C49-TiSi₂(021)", "about": "Part of a network of reactions for the thermal atomic layer deposition of TiSi2 on itself. The slab was cut from the crystal at rev-vdW-DF2's lattice (a = 3.537, b = 13.585, c = 3.572 Å), and is 8.6 Å thick, with its lowest 56% of atoms held and Si outermost. In rev-vdW-DF2 it had the lowest surface energy, by only 0.1%, of 34 endings of 9 low-index faces that aren't polar, each in its smallest cell, at chemical potentials midway between those of the film's equilibria with its two neighbouring solids. In rev-vdW-DF2's tests of this slab with Cl, CO and an adatom, a finer k-mesh than the energies' moved an energy of adsorption by up to 0.010 eV (0.7%), a wider cell (where the site was the same) by 0.01 eV (0.8%), and more held layers by 0.04 eV (3.3%), where the percentages are of those energies' mean size. By rev-vdW-DF2's static energies this ending would take up more Si even at the film's Si-poor limit, so a lone fragment here binds to a face that would probably be partly covered. The solid TiSi2 of a cycle's reactions is the usual form, against which this one's static energy is -0.015 eV an atom in rev-vdW-DF2. The film is taken to be this form of the crystal, though it may grow in another, or be amorphous.", "method": "Plane-wave PAW DFT in our DFT code. rev-vdW-DF2 made the structures and vibrations, from starts that learned potentials proposed, and r²SCAN+rVV10, optB88-vdW and RPBE are single points on those structures. optB88-vdW is close kin to rev-vdW-DF2, so their agreement shows little, and RPBE has no dispersion, so it binds large fragments too weakly. A star marks what is adsorbed. Each fragment is alone in its cell on a clean face, where a film that grows is crowded and rough. Energies are electronic, with no zero-point energy unless they say so. The slab is Ti30Si60, with its lowest 50 atoms held, in a cell of 1.36 nm² by 25 Å, with a dipole correction. Its k-mesh is 2×2 shifted for structures and 3×3 for energies, which are extrapolated from a Gaussian smearing of 0.2 eV. Each energy had a search for lower electronic states. rev-vdW-DF2's also tested for a magnet, and the other methods have spin only where it found one. Wavenumbers are with the slab held still, so by the reduced mass the stretch of a bond to one of its atoms is too low, by up to about half where that atom is much the lighter. Reactants and products are each at their lowest found, and apart, from runs that aren't among those timed here. Atoms count as bonded within 1.22 times the sum of their covalent radii plus 0.1 Å, and hollows of different stacking aren't told apart.", "search": "The learned potential PET-MAD began 18 scans and 40 guesses with the bonds half made, and refined the lowest, which it also tried at 24 other places. Another learned potential climbed from 32 copies of the lowest tops. DFT tried 4 of the lowest paths, and a lower one may exist. Moves between sites and conformers are taken to be faster than the step. One calculator jumped between all these structures, which is the likely cause of any warning on its trajectory's energy.", "known_errors": ["Against 15 barriers of small molecules on Ru, Rh, Ir and NiAl, derived from measurements (three are those of functionals that match molecular beams, one of them RPBE), the mean absolute error was 0.41 eV (46% of the mean size) in rev-vdW-DF2, 0.50 (55%) in r²SCAN+rVV10, 0.35 (39%) in optB88-vdW and 0.16 (18%) in RPBE. On average rev-vdW-DF2 put the 7 from the gas 0.56 eV (77%) too low, the 5 splittings on the surface 0.29 eV (31%) too low and the 3 recombinations 0.28 eV (22%) too high. In rev-vdW-DF2, 29 differences between them of over 0.2 eV (0.87 on average) were 58% off, and 86% had the right sign. So rev-vdW-DF2 missed our pass mark (0.2 eV and 25%, with differences under 50% off and 85% right in sign). RPBE met it. Trends between faces are barely tested. No measured case had a halogen, a precursor or a large ligand, or was on Mo or a silicide.", "A random 162 steps were searched again on PET-MAD alone, about three times as hard and from another seed. In rev-vdW-DF2 its top was over 0.1 eV lower (about 14% of a typical barrier) in 24, and that much higher in 11. Only 10 of the lower ones were converged saddles that lead to the products, and those were at most 0.5 eV lower.", "As a test of the program alone, VASP made r²SCAN+rVV10 single points on the same structures for 1099 steps of smaller fragments without spin. Its barriers differed from our DFT code's by a mean 0.004 eV (0.6% of their mean size), and by at most 0.03."], "outcome": "The top is a saddle that was converged on DFT's forces, with a negative curvature along its mode. DFT relaxations from its two sides gave the structures before and after it. Those could stop at 0.05 eV/Å, so either may be a shelf and no true minimum.", "top_above_the_reactants_eV": {"rev-vdW-DF2": 1.5, "r²SCAN+rVV10": 1.62, "optB88-vdW": 1.54, "RPBE": 1.77, "range": "0.27 eV, 17% of their mean size (0.12 eV without RPBE)"}, "reaction_energy_eV": {"rev-vdW-DF2": 0.35, "r²SCAN+rVV10": 0.28, "optB88-vdW": 0.39, "RPBE": 0.56, "range": "0.28 eV, 71% of their mean size (0.11 eV without RPBE)", "signs": "agree"}, "rates": {"about": "By transition-state theory, at kT/h over the highest in free energy of the top and the two sides, with no tunnelling, diffusion or count of equivalent paths. Where two fragments meet, a constant is per site, and is to be multiplied by both coverages. The adsorbate's atoms vibrate harmonically on a rigid slab, with imaginary modes and those under 50 cm⁻¹ raised to that, which understates the entropy of what is loosely bound.", "°C": [200, 300, 400], "forward": {"rev-vdW-DF2_zero_point_change_to_the_top_eV": -0.2, "rev-vdW-DF2_prefactor_over_the_top_at_300_°C_per_s": "2.0e+12", "log10_rate_constant_per_s": {"rev-vdW-DF2": [-1.6, 0.9, 2.6], "r²SCAN+rVV10": [-2.9, -0.2, 1.7], "optB88-vdW": [-2.0, 0.5, 2.3], "RPBE": [-4.5, -1.5, 0.6], "range": [2.9, 2.4, 2.0], "range_without_RPBE": [1.3, 1.1, 0.9]}}, "backward": {"rev-vdW-DF2_zero_point_change_to_the_top_eV": -0.06, "rev-vdW-DF2_prefactor_over_the_top_at_300_°C_per_s": "1.0e+13", "log10_rate_constant_per_s": {"rev-vdW-DF2": [1.5, 3.5, 5.0], "r²SCAN+rVV10": [-0.6, 1.8, 3.5], "optB88-vdW": [1.4, 3.5, 5.0], "RPBE": [0.7, 2.9, 4.4], "range": [2.1, 1.7, 1.5], "range_without_RPBE": [2.1, 1.7, 1.5]}}}, "in_rev-vdW-DF2": {"apart": {"CH3CH2CH2*": "C to 1 Si; H to 1 Ti", "CH3CHCH2*": "C to 1 Si (×2)", "H*": "H to 1 Si"}, "along_the_path": {"before": {"eV_against_the_top_on_the_structures_mesh": -1.3, "parting_C4–H6_Å": 1.12, "bonded": "C to 1 Si"}, "top": {"eV_against_the_top_on_the_structures_mesh": 0.0, "parting_C4–H6_Å": 1.92, "bonded": "C to 1 Si; C to 1 Ti; H to 1 Si and 1 Ti"}, "after": {"eV_against_the_top_on_the_structures_mesh": -0.12, "parting_C4–H6_Å": 2.6, "bonded": "C to 1 Si; C to 1 Ti; H to 1 Si and 2 Ti"}}, "at_the_top": {"bonds_to_the_slab_Å": {"C1–Si(s)": [1.9], "C4–Ti(s)": [2.32], "H6–Si(s)": [1.69], "H6–Ti(s)": [1.9]}, "own_bonds_Å": {"C1–C4": 1.51, "C4–C7": 1.51}, "bader_charge_e": -1.36, "bader_charges_e": {"C1": -0.65, "C4": -0.26, "C7": 0.02}, "work_function_eV": {"clean": 4.95, "with_it": 4.69}, "d_band_centre_of_the_bonded_atoms_when_clean_eV": 1.01, "largest_move_of_a_slab_atom_Å": 0.32, "wavenumbers_cm-1": "449i 63 142 154 198 202 315 366 601 668 758 873 938 965 1007 1088 1116 1152 1272 1299 1347 1371 1423 1430 2818 2875 2893 2928 2944 2976", "structure_Å": "C1 0.00 0.00 1.40; H2 -0.82 -0.04 2.15; H3 0.71 -0.80 1.66; C4 0.67 1.35 1.32; H5 -0.10 2.11 1.10; H6 2.39 1.20 0.48; C7 1.45 1.75 2.56; H8 1.82 2.78 2.50; H9 0.81 1.68 3.46; H10 2.31 1.09 2.73; Si(s) -0.63 -0.34 -0.35; Ti(s) 1.23 1.87 -0.87; Si(s) 3.76 2.08 0.01"}}, "run_times": ["a search for a fragment's poses with the learned potential PET-MAD (100 atoms): 378 s on 16 vCPUs (AMD EPYC).", "a search for a step's saddles with the learned potential PET-MAD (100 atoms): 610 s on 16 vCPUs (AMD EPYC).", "rev-vdW-DF2 search for a saddle and its ends in our DFT code, with the learned potential PET-MAD choosing the steps, 2 runs (100 atoms): 1,113 to 2,240 s each on 16 vCPUs (Intel Xeon).", "rev-vdW-DF2 relaxation of a slab in our DFT code (90 atoms): 52 s on 16 vCPUs (Intel Xeon).", "rev-vdW-DF2 single point on a slab in our DFT code, with a search for lower electronic states, 3 runs (90 to 100 atoms): 31 to 556 s each on 16 vCPUs (AMD EPYC, Intel Xeon).", "r²SCAN+rVV10 single point on a slab in our DFT code, with a search for lower electronic states, 2 runs (90 to 100 atoms): 119 to 668 s each on 16 vCPUs (AMD EPYC, Intel Xeon).", "optB88-vdW single point on a slab in our DFT code, with a search for lower electronic states, 2 runs (90 to 100 atoms): 33 to 63 s each on 16 vCPUs (AMD EPYC).", "RPBE single point on a slab in our DFT code, with a search for lower electronic states, 2 runs (90 to 100 atoms): 44 to 49 s each on 16 vCPUs (AMD EPYC).", "searches for saddles and their ends with a learned potential, and not DFT (100 atoms): 27 s on one shared H100.", "rev-vdW-DF2 force constants of an adsorbate by finite differences in our DFT code, 2 runs (100 atoms): 941 to 1,194 s each on 16 vCPUs (Intel Xeon)."]}